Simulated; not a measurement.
{"formula": "MgHfPd2Cu2Al2", "space_group": "P-4m2", "property": "orbital make-up of the electronic states", "method": {"name": "r²SCAN, with Löwdin's projections of the states", "program": "our DFT code", "known_error": "In our tests on 61 crystals, our DFT code and VASP agreed within 0.05 eV on a centre and 1 point on a share nine times in ten, but another choice of orbitals often changes a share by 10 to 60% of itself, and typically moves a centre by 0.1 eV, or by 0.3 for an early metal's d and 0.7 for a metal's p."}, "notes": ["Our DFT code projects the states on free atoms' orbitals, made orthogonal by Löwdin's method, and our own script averages over energy, so counts and shares are approximate.", "A shell's centre is the mean energy of the middle 80% of its filled states, over all its element's atoms, and its marks are the means around their 10% and 90% points. Its count includes its share of the bonds, so a formally empty shell has one too.", "Energies are from the Fermi level, and states are counted down to −12 eV, or −17 for Hf 5d and Al 3p. A shell may have gaps between its marks, so its centre is a mean and needn't be a level. Weight in a distant band can pull a mark far out, and the centre too.", "Densities of states are of both spins, and are converged to about 5%, except beside narrow peaks and in dips. Those at the Fermi level are averaged over about 0.1 eV, so beside a steep edge they take in its tail.", "The rest of the states lies in shells that aren't named, such as most elements' outer s, or in no orbital, as between the atoms. Most metals' empty p shells aren't projected on, so their neighbours' counts and shares take in part of that weight.", "These states are calculated without spin–orbit coupling, which would split Hf 5d."], "values": {"filled_shells": {"Hf 5d": {"electrons_per_atom": 3.1, "centre_eV": -2.99, "lower_mark_eV": -6.1, "upper_mark_eV": -0.3}, "Pd 4d": {"electrons_per_atom": 9.3, "centre_eV": -3.96, "lower_mark_eV": -5.3, "upper_mark_eV": -2.4}, "Cu 3d": {"electrons_per_atom": 9.7, "centre_eV": -3.48, "lower_mark_eV": -4.5, "upper_mark_eV": -2.6}, "Al 3p": {"electrons_per_atom": 2.8, "centre_eV": -3.24, "lower_mark_eV": -6.3, "upper_mark_eV": -0.6}}, "states_at_the_fermi_level_per_eV_per_atom": 0.38, "mean_states_per_eV_per_atom_in_ranges_from_the_fermi_level": {"−1.5 to 0 eV": 0.44, "−0.3 to 0 eV": 0.39, "0 to 0.3 eV": 0.36, "0 to 1.5 eV": 0.27}, "shares_at_the_fermi_level_percent": {"Hf 5d": 32, "Al 3p": 28, "Pd 4d": 14, "Cu 3d": 8, "the rest": 18}, "states_at_the_fermi_level_per_eV_per_atom_of_its_element": {"Hf 5d": 0.97, "Pd 4d": 0.22, "Cu 3d": 0.12, "Al 3p": 0.42}}, "structure": {"cell": {"a": 4.437, "c": 6.141}, "sites": [["Mg", "1a", 0, 0, 0], ["Hf", "1c", 0.5, 0.5, 0.5], ["Pd", "2g", 0, 0.5, 0.2551], ["Cu", "2g", 0, 0.5, 0.7555], ["Al", "1b", 0.5, 0.5, 0], ["Al", "1d", 0, 0, 0.5]], "relaxed_in": "r²SCAN", "starting_structure": "a calculated one from the Open Quantum Materials Database"}, "ground_state": {"method": "r²SCAN", "program": "our DFT code", "energy_above_hull_meV_per_atom": 81, "magnetic_order": "none"}, "notes_on_the_results": {"notes": ["Within 1.5 eV of the Fermi level the density of states, per eV and atom and averaged over about 0.1 eV, is highest (0.50) at −1.15 eV. It stays above half of that from −2.08 to +0.72 eV, which reaches beyond those 1.5 eV. Within 1.5 eV of the Fermi level it is lowest (0.21) at +1.00 eV."]}, "run_times": {"this_property": ["Our DFT code, r²SCAN single point with density of states (8 atoms, 384 k-points, 2,475-point k-mesh for the density of states): 38 s on 16 vCPUs (Intel Xeon)."]}}